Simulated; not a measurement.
{"series": "On fluorinated monoclinic ZrO₂(-111), with 18.0 F per nm², one Zr atom takes 1 of an anionic ligand in exchange for the surface's halide", "what_changes": "the ligand", "about": "These values are gathered from the members' own records, and the series may have further members that aren't given here. A pair of members is compared in the methods that have both. The methods disagree on it if two put it in opposite orders, each by more than any stated margin, and it's otherwise too close to tell if one is within that margin. Signs are counted likewise. A percentage is null where the mean size is within the margin. Agreement between methods doesn't show that they're right.", "quantities": [{"quantity": "the energy to take up the last ligand from its acid, in eV", "methods_and_checks": ["A model of a step in thermal atomic layer etching. Materials and reagents are varied systematically, so this pair needn't be a known or workable etch. Each value is the energy of its equation's right side less the left, so a large positive one is a very unfavourable step. What isn't in square brackets is a gas. Each gas is the one written molecule, though some would condense or form dimers, as those of Al and Ga do strongly. Plane-wave PAW DFT, with no zero-point terms. Learned potentials proposed the structures, r²SCAN+rVV10 converged them, and any other method is a single point on those. RPBE has no dispersion term, so can put a state that dispersion binds, as it does a large adsorbed molecule, far too high. This sort missed our check against the temperatures at which chlorosilanes and TiCl₄ begin to etch fluoride powders, which tests only an order. Over 17 cases, the energy of an atom's whole removal from one flat face in r²SCAN+rVV10 put 28 of 38 like pairs (74%) in the measured order, where the mark was 75% and chance gives 50%. Those cases rest on seven slabs, and no other ligand or sort of surface was tested. With two or more ligands on the atom, one search alone can miss a far lower form. "], "members": [{"member": "Br", "note": "[surface] + HBr → [Zr with 1 Br] + HF. It starts from a rebuilt surface, 0.85 eV below the prepared one in r²SCAN+rVV10, in which the Zr atom has already come out onto the surface, 6.4 Å from its site, and has 6 F as neighbours. An O and an F have also traded sites 8 Å from that atom, which gives 0.2 eV of that gain. The whole face can rebuild to a lower form. Its own record lists a doubt.", "r²SCAN+rVV10": 0.21, "HSE06-D3(BJ)": 0.1, "rev-vdW-DF2": 0.26, "RPBE": 0.35, "ωB97M-V": 0.23}, {"member": "CF₃COO", "note": "[surface] + CF₃COOH → [Zr with 1 CF₃COO] + HF. It starts from a rebuilt surface, 0.85 eV below the prepared one in r²SCAN+rVV10, in which the Zr atom has already come out onto the surface, 6.4 Å from its site, and has 6 F as neighbours. An O and an F have also traded sites 8 Å from that atom, which gives 0.2 eV of that gain. With 1 CF₃COO, 1 of the surface's own O has changed site. That state's energy includes this, on which the methods can differ much. With 1 CF₃COO, the Zr atom has moved 6.7 Å from its place in the rebuilt surface. The whole face can rebuild to a lower form. Its own record lists a doubt.", "r²SCAN+rVV10": -0.4, "HSE06-D3(BJ)": -0.4, "rev-vdW-DF2": -0.14, "RPBE": 1.1, "ωB97M-V": -0.53}, {"member": "CH₃", "note": "[surface] + CH₄ → [Zr with 1 CH₃] + HF. It starts from a rebuilt surface, 0.85 eV below the prepared one in r²SCAN+rVV10, in which the Zr atom has already come out onto the surface, 6.4 Å from its site, and has 6 F as neighbours. An O and an F have also traded sites 8 Å from that atom, which gives 0.2 eV of that gain. With 1 CH₃, 1 of the surface's own O has changed site. That state's energy includes this, on which the methods can differ much. With 1 CH₃, the Zr atom has moved 6.4 Å from its place in the rebuilt surface. The whole face can rebuild to a lower form. Its own record lists a doubt.", "r²SCAN+rVV10": 2.4, "HSE06-D3(BJ)": 2.33, "rev-vdW-DF2": 2.55, "RPBE": 3.36, "ωB97M-V": 2.32}, {"member": "CH₃COO", "note": "[surface] + CH₃COOH → [Zr with 1 CH₃COO] + HF. It starts from a rebuilt surface, 0.85 eV below the prepared one in r²SCAN+rVV10, in which the Zr atom has already come out onto the surface, 6.4 Å from its site, and has 6 F as neighbours. An O and an F have also traded sites 8 Å from that atom, which gives 0.2 eV of that gain. With 1 CH₃COO, 1 of the surface's own O has changed site. That state's energy includes this, on which the methods can differ much. With 1 CH₃COO, the Zr atom has moved 6.7 Å from its place in the rebuilt surface. The whole face can rebuild to a lower form. Its own record lists a doubt.", "r²SCAN+rVV10": -0.66, "HSE06-D3(BJ)": -0.73, "rev-vdW-DF2": -0.43, "RPBE": 0.85, "ωB97M-V": -0.81}, {"member": "Cl", "note": "[surface] + HCl → [Zr with 1 Cl] + HF. It starts from a rebuilt surface, 0.85 eV below the prepared one in r²SCAN+rVV10, in which the Zr atom has already come out onto the surface, 6.4 Å from its site, and has 6 F as neighbours. An O and an F have also traded sites 8 Å from that atom, which gives 0.2 eV of that gain. The whole face can rebuild to a lower form. Its own record lists a doubt.", "r²SCAN+rVV10": 0.23, "HSE06-D3(BJ)": 0.15, "rev-vdW-DF2": 0.26, "RPBE": 0.33, "ωB97M-V": 0.23}, {"member": "C₂H₅", "note": "[surface] + C₂H₆ → [Zr with 1 C₂H₅] + HF. It starts from a rebuilt surface, 0.85 eV below the prepared one in r²SCAN+rVV10, in which the Zr atom has already come out onto the surface, 6.4 Å from its site, and has 6 F as neighbours. An O and an F have also traded sites 8 Å from that atom, which gives 0.2 eV of that gain. With 1 C₂H₅, 1 of the surface's own O has changed site. That state's energy includes this, on which the methods can differ much. With 1 C₂H₅, the Zr atom has moved 6.5 Å from its place in the rebuilt surface. The whole face can rebuild to a lower form. Its own record lists a doubt.", "r²SCAN+rVV10": 2.19, "HSE06-D3(BJ)": 2.13, "rev-vdW-DF2": 2.35, "RPBE": 3.32, "ωB97M-V": 2.12}, {"member": "H", "note": "[surface] + H₂ → [Zr with 1 H] + HF. It starts from a rebuilt surface, 0.85 eV below the prepared one in r²SCAN+rVV10, in which the Zr atom has already come out onto the surface, 6.4 Å from its site, and has 6 F as neighbours. An O and an F have also traded sites 8 Å from that atom, which gives 0.2 eV of that gain. With 1 H, 1 of the surface's own O has changed site. That state's energy includes this, on which the methods can differ much. With 1 H, the Zr atom has sunk back towards the slab, which undoes part of the rebuilding. The whole face can rebuild to a lower form. Its own record lists a doubt.", "r²SCAN+rVV10": 1.9, "HSE06-D3(BJ)": 1.86, "rev-vdW-DF2": 2.22, "RPBE": 3.6, "ωB97M-V": 1.89}, {"member": "HCOO", "note": "[surface] + HCOOH → [Zr with 1 HCOO] + HF. It starts from a rebuilt surface, 0.85 eV below the prepared one in r²SCAN+rVV10, in which the Zr atom has already come out onto the surface, 6.4 Å from its site, and has 6 F as neighbours. An O and an F have also traded sites 8 Å from that atom, which gives 0.2 eV of that gain. With 1 HCOO, 1 of the surface's own O has changed site. That state's energy includes this, on which the methods can differ much. With 1 HCOO, the Zr atom has moved 6.7 Å from its place in the rebuilt surface. The whole face can rebuild to a lower form. Its own record lists a doubt.", "r²SCAN+rVV10": -0.51, "HSE06-D3(BJ)": -0.55, "rev-vdW-DF2": -0.29, "RPBE": 0.82, "ωB97M-V": -0.66}, {"member": "I", "note": "[surface] + HI → [Zr with 1 I] + HF. It starts from a rebuilt surface, 0.85 eV below the prepared one in r²SCAN+rVV10, in which the Zr atom has already come out onto the surface, 6.4 Å from its site, and has 6 F as neighbours. An O and an F have also traded sites 8 Å from that atom, which gives 0.2 eV of that gain. The whole face can rebuild to a lower form. Its own record lists a doubt.", "r²SCAN+rVV10": 0.33, "HSE06-D3(BJ)": 0.18, "rev-vdW-DF2": 0.4, "RPBE": 0.51, "ωB97M-V": 0.36}, {"member": "Me₂amd", "note": "[surface] + H(Me₂amd) → [Zr with 1 Me₂amd] + HF. It starts from a rebuilt surface, 0.85 eV below the prepared one in r²SCAN+rVV10, in which the Zr atom has already come out onto the surface, 6.4 Å from its site, and has 6 F as neighbours. An O and an F have also traded sites 8 Å from that atom, which gives 0.2 eV of that gain. With 1 Me₂amd, 1 of the surface's own O has changed site. That state's energy includes this, on which the methods can differ much. With 1 Me₂amd, the Zr atom has moved 6.4 Å from its place in the rebuilt surface. Me₂amd is N,N'-dimethylacetamidinate. The whole face can rebuild to a lower form. Its own record lists a doubt.", "r²SCAN+rVV10": -0.4, "HSE06-D3(BJ)": -0.51, "rev-vdW-DF2": -0.18, "RPBE": 1.21, "ωB97M-V": -0.53}, {"member": "NH₂", "note": "[surface] + NH₃ → [Zr with 1 NH₂] + HF. It starts from a rebuilt surface, 0.85 eV below the prepared one in r²SCAN+rVV10, in which the Zr atom has already come out onto the surface, 6.4 Å from its site, and has 6 F as neighbours. An O and an F have also traded sites 8 Å from that atom, which gives 0.2 eV of that gain. With 1 NH₂, 1 of the surface's own O has changed site. That state's energy includes this, on which the methods can differ much. With 1 NH₂, the Zr atom has moved 6.6 Å from its place in the rebuilt surface. The whole face can rebuild to a lower form. Its own record lists a doubt.", "r²SCAN+rVV10": 0.74, "HSE06-D3(BJ)": 0.7, "rev-vdW-DF2": 0.91, "RPBE": 2.03, "ωB97M-V": 0.62}, {"member": "NMe₂", "note": "[surface] + HNMe₂ → [Zr with 1 NMe₂] + HF. It starts from a rebuilt surface, 0.85 eV below the prepared one in r²SCAN+rVV10, in which the Zr atom has already come out onto the surface, 6.4 Å from its site, and has 6 F as neighbours. An O and an F have also traded sites 8 Å from that atom, which gives 0.2 eV of that gain. With 1 NMe₂, 1 of the surface's own O has changed site. That state's energy includes this, on which the methods can differ much. With 1 NMe₂, the Zr atom has moved 6.5 Å from its place in the rebuilt surface. NMe₂ is dimethylamide. The whole face can rebuild to a lower form. Its own record lists a doubt.", "r²SCAN+rVV10": 0.78, "HSE06-D3(BJ)": 0.78, "rev-vdW-DF2": 1.0, "ωB97M-V": 0.69}, {"member": "OCH₃", "note": "[surface] + CH₃OH → [Zr with 1 OCH₃] + HF. It starts from a rebuilt surface, 0.85 eV below the prepared one in r²SCAN+rVV10, in which the Zr atom has already come out onto the surface, 6.4 Å from its site, and has 6 F as neighbours. An O and an F have also traded sites 8 Å from that atom, which gives 0.2 eV of that gain. With 1 OCH₃, 1 of the surface's own O has changed site. That state's energy includes this, on which the methods can differ much. With 1 OCH₃, the Zr atom has sunk back towards the slab, which undoes part of the rebuilding. The whole face can rebuild to a lower form. Its own record lists a doubt.", "r²SCAN+rVV10": -0.13, "HSE06-D3(BJ)": 0.09, "rev-vdW-DF2": 0.36, "RPBE": 2.57, "ωB97M-V": -0.13}, {"member": "OH", "note": "[surface] + H₂O → [Zr with 1 OH] + HF. It starts from a rebuilt surface, 0.85 eV below the prepared one in r²SCAN+rVV10, in which the Zr atom has already come out onto the surface, 6.4 Å from its site, and has 6 F as neighbours. An O and an F have also traded sites 8 Å from that atom, which gives 0.2 eV of that gain. With 1 OH, 1 of the surface's own O has changed site. That state's energy includes this, on which the methods can differ much. With 1 OH, the Zr atom has sunk back towards the slab, which undoes part of the rebuilding. The whole face can rebuild to a lower form. Its own record lists a doubt.", "r²SCAN+rVV10": 0.09, "HSE06-D3(BJ)": 0.3, "rev-vdW-DF2": 0.57, "RPBE": 2.49, "ωB97M-V": 0.08}, {"member": "OiPr", "note": "[surface] + iPrOH → [Zr with 1 OiPr] + HF. It starts from a rebuilt surface, 0.85 eV below the prepared one in r²SCAN+rVV10, in which the Zr atom has already come out onto the surface, 6.4 Å from its site, and has 6 F as neighbours. An O and an F have also traded sites 8 Å from that atom, which gives 0.2 eV of that gain. With 1 OiPr, 1 of the surface's own O has changed site. That state's energy includes this, on which the methods can differ much. With 1 OiPr, the Zr atom has moved 6.6 Å from its place in the rebuilt surface. OiPr is isopropoxide. The whole face can rebuild to a lower form. Its own record lists a doubt.", "r²SCAN+rVV10": -0.16, "HSE06-D3(BJ)": -0.15, "rev-vdW-DF2": 0.11, "RPBE": 1.78, "ωB97M-V": -0.3}, {"member": "SCH₃", "note": "[surface] + CH₃SH → [Zr with 1 SCH₃] + HF. It starts from a rebuilt surface, 0.85 eV below the prepared one in r²SCAN+rVV10, in which the Zr atom has already come out onto the surface, 6.4 Å from its site, and has 6 F as neighbours. An O and an F have also traded sites 8 Å from that atom, which gives 0.2 eV of that gain. With 1 SCH₃, 1 of the surface's own O has changed site. That state's energy includes this, on which the methods can differ much. With 1 SCH₃, the Zr atom has moved 6.6 Å from its place in the rebuilt surface. The whole face can rebuild to a lower form. Its own record lists a doubt.", "r²SCAN+rVV10": 0.47, "HSE06-D3(BJ)": 0.23, "rev-vdW-DF2": 0.6, "RPBE": 1.75, "ωB97M-V": 0.42}, {"member": "acac", "note": "[surface] + Hacac → [Zr with 1 acac] + HF. It starts from a rebuilt surface, 0.85 eV below the prepared one in r²SCAN+rVV10, in which the Zr atom has already come out onto the surface, 6.4 Å from its site, and has 6 F as neighbours. An O and an F have also traded sites 8 Å from that atom, which gives 0.2 eV of that gain. With 1 acac, 1 of the surface's own O has changed site. That state's energy includes this, on which the methods can differ much. acac is acetylacetonate. The whole face can rebuild to a lower form. Its own record lists a doubt.", "r²SCAN+rVV10": -0.98, "HSE06-D3(BJ)": -1.06, "rev-vdW-DF2": -0.7, "RPBE": 0.63, "ωB97M-V": -1.14}, {"member": "acnac", "note": "[surface] + Hacnac → [Zr with 1 acnac] + HF. It starts from a rebuilt surface, 0.85 eV below the prepared one in r²SCAN+rVV10, in which the Zr atom has already come out onto the surface, 6.4 Å from its site, and has 6 F as neighbours. An O and an F have also traded sites 8 Å from that atom, which gives 0.2 eV of that gain. With 1 acnac, 1 of the surface's own O has changed site. That state's energy includes this, on which the methods can differ much. acnac is 4-iminopent-2-en-2-olate. The whole face can rebuild to a lower form. Its own record lists a doubt.", "r²SCAN+rVV10": -0.94, "HSE06-D3(BJ)": -1.13, "rev-vdW-DF2": -0.69, "RPBE": 0.68, "ωB97M-V": -1.1}, {"member": "dmae", "note": "[surface] + Hdmae → [Zr with 1 dmae] + HF. It starts from a rebuilt surface, 0.85 eV below the prepared one in r²SCAN+rVV10, in which the Zr atom has already come out onto the surface, 6.4 Å from its site, and has 6 F as neighbours. An O and an F have also traded sites 8 Å from that atom, which gives 0.2 eV of that gain. With 1 dmae, 1 of the surface's own O has changed site. That state's energy includes this, on which the methods can differ much. With 1 dmae, the Zr atom has moved 6.5 Å from its place in the rebuilt surface. dmae is 2-dimethylaminoethoxide. The whole face can rebuild to a lower form. Its own record lists a doubt.", "r²SCAN+rVV10": -1.22, "HSE06-D3(BJ)": -1.13, "rev-vdW-DF2": -0.84, "RPBE": 1.06, "ωB97M-V": -1.35}, {"member": "hfac", "note": "[surface] + Hhfac → [Zr with 1 hfac] + HF. It starts from a rebuilt surface, 0.85 eV below the prepared one in r²SCAN+rVV10, in which the Zr atom has already come out onto the surface, 6.4 Å from its site, and has 6 F as neighbours. An O and an F have also traded sites 8 Å from that atom, which gives 0.2 eV of that gain. With 1 hfac, 1 of the surface's own O has changed site. That state's energy includes this, on which the methods can differ much. With 1 hfac, the Zr atom has moved 6.4 Å from its place in the rebuilt surface. hfac is hexafluoroacetylacetonate. The whole face can rebuild to a lower form. Its own record lists a doubt.", "r²SCAN+rVV10": -0.64, "HSE06-D3(BJ)": -0.58, "rev-vdW-DF2": -0.28, "RPBE": 1.19, "ωB97M-V": -0.75}, {"member": "tfac", "note": "[surface] + Htfac → [Zr with 1 tfac] + HF. It starts from a rebuilt surface, 0.85 eV below the prepared one in r²SCAN+rVV10, in which the Zr atom has already come out onto the surface, 6.4 Å from its site, and has 6 F as neighbours. An O and an F have also traded sites 8 Å from that atom, which gives 0.2 eV of that gain. With 1 tfac, 1 of the surface's own O has changed site. That state's energy includes this, on which the methods can differ much. tfac is trifluoroacetylacetonate. The whole face can rebuild to a lower form. Its own record lists a doubt.", "r²SCAN+rVV10": -0.8, "HSE06-D3(BJ)": -0.86, "rev-vdW-DF2": -0.49, "RPBE": 0.91, "ωB97M-V": -0.98}]}, {"quantity": "the energy for the atom to leave with its ligands, in eV", "methods_and_checks": ["A model of a step in thermal atomic layer etching. Materials and reagents are varied systematically, so this pair needn't be a known or workable etch. Each value is the energy of its equation's right side less the left, so a large positive one is a very unfavourable step. What isn't in square brackets is a gas. Each gas is the one written molecule, though some would condense or form dimers, as those of Al and Ga do strongly. Plane-wave PAW DFT, with no zero-point terms. Learned potentials proposed the structures, r²SCAN+rVV10 converged them, and any other method is a single point on those. RPBE has no dispersion term, so can put a state that dispersion binds, as it does a large adsorbed molecule, far too high. This sort missed our check against the temperatures at which chlorosilanes and TiCl₄ begin to etch fluoride powders, which tests only an order. Over 17 cases, the energy of an atom's whole removal from one flat face in r²SCAN+rVV10 put 28 of 38 like pairs (74%) in the measured order, where the mark was 75% and chance gives 50%. Those cases rest on seven slabs, and no other ligand or sort of surface was tested. With two or more ligands on the atom, one search alone can miss a far lower form. "], "members": [{"member": "Br", "note": "[Zr with 1 Br] → [vacancy] + ZrF₃Br. It starts from a rebuilt surface, 0.85 eV below the prepared one in r²SCAN+rVV10, in which the Zr atom has already come out onto the surface, 6.4 Å from its site, and has 6 F as neighbours. An O and an F have also traded sites 8 Å from that atom, which gives 0.2 eV of that gain. The whole face can rebuild to a lower form. Its own record lists a doubt.", "r²SCAN+rVV10": 2.62, "HSE06-D3(BJ)": 2.48, "rev-vdW-DF2": 2.06, "RPBE": 0.77, "ωB97M-V": 2.69}, {"member": "CF₃COO", "note": "[Zr with 1 CF₃COO] → [vacancy] + ZrF₃(CF₃COO). It starts from a rebuilt surface, 0.85 eV below the prepared one in r²SCAN+rVV10, in which the Zr atom has already come out onto the surface, 6.4 Å from its site, and has 6 F as neighbours. An O and an F have also traded sites 8 Å from that atom, which gives 0.2 eV of that gain. With 1 CF₃COO, 1 of the surface's own O has changed site. That state's energy includes this, on which the methods can differ much. With 1 CF₃COO, the Zr atom has moved 6.7 Å from its place in the rebuilt surface. The whole face can rebuild to a lower form. Its own record lists a doubt.", "r²SCAN+rVV10": 3.32, "HSE06-D3(BJ)": 3.14, "rev-vdW-DF2": 2.56, "RPBE": 0.25, "ωB97M-V": 3.49}, {"member": "CH₃", "note": "[Zr with 1 CH₃] → [vacancy] + ZrF₃(CH₃). It starts from a rebuilt surface, 0.85 eV below the prepared one in r²SCAN+rVV10, in which the Zr atom has already come out onto the surface, 6.4 Å from its site, and has 6 F as neighbours. An O and an F have also traded sites 8 Å from that atom, which gives 0.2 eV of that gain. With 1 CH₃, 1 of the surface's own O has changed site. That state's energy includes this, on which the methods can differ much. With 1 CH₃, the Zr atom has moved 6.4 Å from its place in the rebuilt surface. The whole face can rebuild to a lower form. Its own record lists a doubt.", "r²SCAN+rVV10": 2.64, "HSE06-D3(BJ)": 2.4, "rev-vdW-DF2": 1.88, "RPBE": -0.15, "ωB97M-V": 2.71}, {"member": "CH₃COO", "note": "[Zr with 1 CH₃COO] → [vacancy] + ZrF₃(CH₃COO). It starts from a rebuilt surface, 0.85 eV below the prepared one in r²SCAN+rVV10, in which the Zr atom has already come out onto the surface, 6.4 Å from its site, and has 6 F as neighbours. An O and an F have also traded sites 8 Å from that atom, which gives 0.2 eV of that gain. With 1 CH₃COO, 1 of the surface's own O has changed site. That state's energy includes this, on which the methods can differ much. With 1 CH₃COO, the Zr atom has moved 6.7 Å from its place in the rebuilt surface. The whole face can rebuild to a lower form. Its own record lists a doubt.", "r²SCAN+rVV10": 3.42, "HSE06-D3(BJ)": 3.3, "rev-vdW-DF2": 2.7, "RPBE": 0.38, "ωB97M-V": 3.61}, {"member": "Cl", "note": "[Zr with 1 Cl] → [vacancy] + ZrF₃Cl. It starts from a rebuilt surface, 0.85 eV below the prepared one in r²SCAN+rVV10, in which the Zr atom has already come out onto the surface, 6.4 Å from its site, and has 6 F as neighbours. An O and an F have also traded sites 8 Å from that atom, which gives 0.2 eV of that gain. The whole face can rebuild to a lower form. Its own record lists a doubt.", "r²SCAN+rVV10": 2.63, "HSE06-D3(BJ)": 2.46, "rev-vdW-DF2": 2.06, "RPBE": 0.79, "ωB97M-V": 2.69}, {"member": "C₂H₅", "note": "[Zr with 1 C₂H₅] → [vacancy] + ZrF₃(C₂H₅). It starts from a rebuilt surface, 0.85 eV below the prepared one in r²SCAN+rVV10, in which the Zr atom has already come out onto the surface, 6.4 Å from its site, and has 6 F as neighbours. An O and an F have also traded sites 8 Å from that atom, which gives 0.2 eV of that gain. With 1 C₂H₅, 1 of the surface's own O has changed site. That state's energy includes this, on which the methods can differ much. With 1 C₂H₅, the Zr atom has moved 6.5 Å from its place in the rebuilt surface. The whole face can rebuild to a lower form. Its own record lists a doubt.", "r²SCAN+rVV10": 2.91, "HSE06-D3(BJ)": 2.66, "rev-vdW-DF2": 2.12, "RPBE": -0.01, "ωB97M-V": 2.99}, {"member": "H", "note": "[Zr with 1 H] → [vacancy] + ZrHF₃. It starts from a rebuilt surface, 0.85 eV below the prepared one in r²SCAN+rVV10, in which the Zr atom has already come out onto the surface, 6.4 Å from its site, and has 6 F as neighbours. An O and an F have also traded sites 8 Å from that atom, which gives 0.2 eV of that gain. With 1 H, 1 of the surface's own O has changed site. That state's energy includes this, on which the methods can differ much. With 1 H, the Zr atom has sunk back towards the slab, which undoes part of the rebuilding. The whole face can rebuild to a lower form. Its own record lists a doubt.", "r²SCAN+rVV10": 3.01, "HSE06-D3(BJ)": 2.67, "rev-vdW-DF2": 2.08, "RPBE": -0.6, "ωB97M-V": 2.93}, {"member": "HCOO", "note": "[Zr with 1 HCOO] → [vacancy] + ZrF₃(HCOO). It starts from a rebuilt surface, 0.85 eV below the prepared one in r²SCAN+rVV10, in which the Zr atom has already come out onto the surface, 6.4 Å from its site, and has 6 F as neighbours. An O and an F have also traded sites 8 Å from that atom, which gives 0.2 eV of that gain. With 1 HCOO, 1 of the surface's own O has changed site. That state's energy includes this, on which the methods can differ much. With 1 HCOO, the Zr atom has moved 6.7 Å from its place in the rebuilt surface. The whole face can rebuild to a lower form. Its own record lists a doubt.", "r²SCAN+rVV10": 3.38, "HSE06-D3(BJ)": 3.25, "rev-vdW-DF2": 2.68, "RPBE": 0.51, "ωB97M-V": 3.57}, {"member": "I", "note": "[Zr with 1 I] → [vacancy] + ZrF₃I. It starts from a rebuilt surface, 0.85 eV below the prepared one in r²SCAN+rVV10, in which the Zr atom has already come out onto the surface, 6.4 Å from its site, and has 6 F as neighbours. An O and an F have also traded sites 8 Å from that atom, which gives 0.2 eV of that gain. The whole face can rebuild to a lower form. Its own record lists a doubt.", "r²SCAN+rVV10": 2.63, "HSE06-D3(BJ)": 2.52, "rev-vdW-DF2": 2.06, "RPBE": 0.74, "ωB97M-V": 2.7}, {"member": "Me₂amd", "note": "[Zr with 1 Me₂amd] → [vacancy] + ZrF₃(Me₂amd). It starts from a rebuilt surface, 0.85 eV below the prepared one in r²SCAN+rVV10, in which the Zr atom has already come out onto the surface, 6.4 Å from its site, and has 6 F as neighbours. An O and an F have also traded sites 8 Å from that atom, which gives 0.2 eV of that gain. With 1 Me₂amd, 1 of the surface's own O has changed site. That state's energy includes this, on which the methods can differ much. With 1 Me₂amd, the Zr atom has moved 6.4 Å from its place in the rebuilt surface. The whole face can rebuild to a lower form. Its own record lists a doubt.", "r²SCAN+rVV10": 3.36, "HSE06-D3(BJ)": 3.21, "rev-vdW-DF2": 2.62, "RPBE": 0.24, "ωB97M-V": 3.5}, {"member": "NH₂", "note": "[Zr with 1 NH₂] → [vacancy] + ZrF₃(NH₂). It starts from a rebuilt surface, 0.85 eV below the prepared one in r²SCAN+rVV10, in which the Zr atom has already come out onto the surface, 6.4 Å from its site, and has 6 F as neighbours. An O and an F have also traded sites 8 Å from that atom, which gives 0.2 eV of that gain. With 1 NH₂, 1 of the surface's own O has changed site. That state's energy includes this, on which the methods can differ much. With 1 NH₂, the Zr atom has moved 6.6 Å from its place in the rebuilt surface. The whole face can rebuild to a lower form. Its own record lists a doubt.", "r²SCAN+rVV10": 3.18, "HSE06-D3(BJ)": 2.95, "rev-vdW-DF2": 2.4, "RPBE": 0.11, "ωB97M-V": 3.3}, {"member": "NMe₂", "note": "[Zr with 1 NMe₂] → [vacancy] + ZrF₃(NMe₂). It starts from a rebuilt surface, 0.85 eV below the prepared one in r²SCAN+rVV10, in which the Zr atom has already come out onto the surface, 6.4 Å from its site, and has 6 F as neighbours. An O and an F have also traded sites 8 Å from that atom, which gives 0.2 eV of that gain. With 1 NMe₂, 1 of the surface's own O has changed site. That state's energy includes this, on which the methods can differ much. With 1 NMe₂, the Zr atom has moved 6.5 Å from its place in the rebuilt surface. The whole face can rebuild to a lower form. Its own record lists a doubt.", "r²SCAN+rVV10": 3.01, "HSE06-D3(BJ)": 2.75, "rev-vdW-DF2": 2.18, "RPBE": -0.5, "ωB97M-V": 3.16}, {"member": "OCH₃", "note": "[Zr with 1 OCH₃] → [vacancy] + ZrF₃(OCH₃). It starts from a rebuilt surface, 0.85 eV below the prepared one in r²SCAN+rVV10, in which the Zr atom has already come out onto the surface, 6.4 Å from its site, and has 6 F as neighbours. An O and an F have also traded sites 8 Å from that atom, which gives 0.2 eV of that gain. With 1 OCH₃, 1 of the surface's own O has changed site. That state's energy includes this, on which the methods can differ much. With 1 OCH₃, the Zr atom has sunk back towards the slab, which undoes part of the rebuilding. The whole face can rebuild to a lower form. Its own record lists a doubt.", "r²SCAN+rVV10": 3.16, "HSE06-D3(BJ)": 2.69, "rev-vdW-DF2": 2.08, "RPBE": -1.26, "ωB97M-V": 3.19}, {"member": "OH", "note": "[Zr with 1 OH] → [vacancy] + ZrF₃(OH). It starts from a rebuilt surface, 0.85 eV below the prepared one in r²SCAN+rVV10, in which the Zr atom has already come out onto the surface, 6.4 Å from its site, and has 6 F as neighbours. An O and an F have also traded sites 8 Å from that atom, which gives 0.2 eV of that gain. With 1 OH, 1 of the surface's own O has changed site. That state's energy includes this, on which the methods can differ much. With 1 OH, the Zr atom has sunk back towards the slab, which undoes part of the rebuilding. The whole face can rebuild to a lower form. Its own record lists a doubt.", "r²SCAN+rVV10": 3.1, "HSE06-D3(BJ)": 2.64, "rev-vdW-DF2": 2.03, "RPBE": -1.04, "ωB97M-V": 3.1}, {"member": "OiPr", "note": "[Zr with 1 OiPr] → [vacancy] + ZrF₃(OiPr). It starts from a rebuilt surface, 0.85 eV below the prepared one in r²SCAN+rVV10, in which the Zr atom has already come out onto the surface, 6.4 Å from its site, and has 6 F as neighbours. An O and an F have also traded sites 8 Å from that atom, which gives 0.2 eV of that gain. With 1 OiPr, 1 of the surface's own O has changed site. That state's energy includes this, on which the methods can differ much. With 1 OiPr, the Zr atom has moved 6.6 Å from its place in the rebuilt surface. The whole face can rebuild to a lower form. Its own record lists a doubt.", "r²SCAN+rVV10": 3.17, "HSE06-D3(BJ)": 2.9, "rev-vdW-DF2": 2.31, "RPBE": -0.48, "ωB97M-V": 3.33}, {"member": "SCH₃", "note": "[Zr with 1 SCH₃] → [vacancy] + ZrF₃(SCH₃). It starts from a rebuilt surface, 0.85 eV below the prepared one in r²SCAN+rVV10, in which the Zr atom has already come out onto the surface, 6.4 Å from its site, and has 6 F as neighbours. An O and an F have also traded sites 8 Å from that atom, which gives 0.2 eV of that gain. With 1 SCH₃, 1 of the surface's own O has changed site. That state's energy includes this, on which the methods can differ much. With 1 SCH₃, the Zr atom has moved 6.6 Å from its place in the rebuilt surface. The whole face can rebuild to a lower form. Its own record lists a doubt.", "r²SCAN+rVV10": 3.11, "HSE06-D3(BJ)": 3.12, "rev-vdW-DF2": 2.44, "RPBE": 0.16, "ωB97M-V": 3.27}, {"member": "acac", "note": "[Zr with 1 acac] → [vacancy] + ZrF₃(acac). It starts from a rebuilt surface, 0.85 eV below the prepared one in r²SCAN+rVV10, in which the Zr atom has already come out onto the surface, 6.4 Å from its site, and has 6 F as neighbours. An O and an F have also traded sites 8 Å from that atom, which gives 0.2 eV of that gain. With 1 acac, 1 of the surface's own O has changed site. That state's energy includes this, on which the methods can differ much. The whole face can rebuild to a lower form. Its own record lists a doubt.", "r²SCAN+rVV10": 3.41, "HSE06-D3(BJ)": 3.3, "rev-vdW-DF2": 2.68, "RPBE": 0.37, "ωB97M-V": 3.55}, {"member": "acnac", "note": "[Zr with 1 acnac] → [vacancy] + ZrF₃(acnac). It starts from a rebuilt surface, 0.85 eV below the prepared one in r²SCAN+rVV10, in which the Zr atom has already come out onto the surface, 6.4 Å from its site, and has 6 F as neighbours. An O and an F have also traded sites 8 Å from that atom, which gives 0.2 eV of that gain. With 1 acnac, 1 of the surface's own O has changed site. That state's energy includes this, on which the methods can differ much. The whole face can rebuild to a lower form. Its own record lists a doubt.", "r²SCAN+rVV10": 3.44, "HSE06-D3(BJ)": 3.42, "rev-vdW-DF2": 2.73, "RPBE": 0.41, "ωB97M-V": 3.61}, {"member": "dmae", "note": "[Zr with 1 dmae] → [vacancy] + ZrF₃(dmae). It starts from a rebuilt surface, 0.85 eV below the prepared one in r²SCAN+rVV10, in which the Zr atom has already come out onto the surface, 6.4 Å from its site, and has 6 F as neighbours. An O and an F have also traded sites 8 Å from that atom, which gives 0.2 eV of that gain. With 1 dmae, 1 of the surface's own O has changed site. That state's energy includes this, on which the methods can differ much. With 1 dmae, the Zr atom has moved 6.5 Å from its place in the rebuilt surface. The whole face can rebuild to a lower form. Its own record lists a doubt.", "r²SCAN+rVV10": 3.58, "HSE06-D3(BJ)": 3.35, "rev-vdW-DF2": 2.74, "RPBE": 0.01, "ωB97M-V": 3.74}, {"member": "hfac", "note": "[Zr with 1 hfac] → [vacancy] + ZrF₃(hfac). It starts from a rebuilt surface, 0.85 eV below the prepared one in r²SCAN+rVV10, in which the Zr atom has already come out onto the surface, 6.4 Å from its site, and has 6 F as neighbours. An O and an F have also traded sites 8 Å from that atom, which gives 0.2 eV of that gain. With 1 hfac, 1 of the surface's own O has changed site. That state's energy includes this, on which the methods can differ much. With 1 hfac, the Zr atom has moved 6.4 Å from its place in the rebuilt surface. The whole face can rebuild to a lower form. Its own record lists a doubt.", "r²SCAN+rVV10": 3.21, "HSE06-D3(BJ)": 2.97, "rev-vdW-DF2": 2.4, "RPBE": -0.07, "ωB97M-V": 3.34}, {"member": "tfac", "note": "[Zr with 1 tfac] → [vacancy] + ZrF₃(tfac). It starts from a rebuilt surface, 0.85 eV below the prepared one in r²SCAN+rVV10, in which the Zr atom has already come out onto the surface, 6.4 Å from its site, and has 6 F as neighbours. An O and an F have also traded sites 8 Å from that atom, which gives 0.2 eV of that gain. With 1 tfac, 1 of the surface's own O has changed site. That state's energy includes this, on which the methods can differ much. The whole face can rebuild to a lower form. Its own record lists a doubt.", "r²SCAN+rVV10": 3.34, "HSE06-D3(BJ)": 3.2, "rev-vdW-DF2": 2.58, "RPBE": 0.19, "ωB97M-V": 3.49}], "agreement": {"margin": 0.03, "all methods but RPBE": {"on_each_member's_sign": {"agree": 21, "disagree": 0}, "on_each_pair's_order": {"agree": 166, "disagree": 11, "too_close_to_tell": 33}}, "all methods": {"on_each_member's_sign": {"agree": 12, "disagree": 7, "too_close_to_tell": 2}, "on_each_pair's_order": {"agree": 103, "disagree": 86, "too_close_to_tell": 21}}, "HSE06-D3(BJ) against r²SCAN+rVV10": {"on_each_member's_sign": {"agree": 21, "disagree": 0}, "on_each_pair's_order": {"agree": 178, "disagree": 7, "too_close_to_tell": 25}, "mean_difference": -0.202, "mean_absolute_difference_as_percent_of_the_mean_size": 6.5, "mean_absolute_difference_in_changes_between_members_as_percent_of_their_mean_size": 39.8}, "rev-vdW-DF2 against r²SCAN+rVV10": {"on_each_member's_sign": {"agree": 21, "disagree": 0}, "on_each_pair's_order": {"agree": 169, "disagree": 10, "too_close_to_tell": 31}, "mean_difference": -0.773, "mean_absolute_difference_as_percent_of_the_mean_size": 24.7, "mean_absolute_difference_in_changes_between_members_as_percent_of_their_mean_size": 45.2}, "ωB97M-V against r²SCAN+rVV10": {"on_each_member's_sign": {"agree": 21, "disagree": 0}, "on_each_pair's_order": {"agree": 184, "disagree": 3, "too_close_to_tell": 23}, "mean_difference": 0.111, "mean_absolute_difference_as_percent_of_the_mean_size": 3.8, "mean_absolute_difference_in_changes_between_members_as_percent_of_their_mean_size": 22.4}, "RPBE against r²SCAN+rVV10": {"on_each_member's_sign": {"agree": 12, "disagree": 7, "too_close_to_tell": 2}, "on_each_pair's_order": {"agree": 105, "disagree": 82, "too_close_to_tell": 23}, "mean_difference": -3.09, "mean_absolute_difference_as_percent_of_the_mean_size": 98.8, "mean_absolute_difference_in_changes_between_members_as_percent_of_their_mean_size": 212.8}}}, {"quantity": "the energy of the whole removal from this site, in eV", "methods_and_checks": ["A model of a step in thermal atomic layer etching. Materials and reagents are varied systematically, so this pair needn't be a known or workable etch. Each value is the energy of its equation's right side less the left, so a large positive one is a very unfavourable step. What isn't in square brackets is a gas. Each gas is the one written molecule, though some would condense or form dimers, as those of Al and Ga do strongly. Plane-wave PAW DFT, with no zero-point terms. Learned potentials proposed the structures, r²SCAN+rVV10 converged them, and any other method is a single point on those. RPBE has no dispersion term, so can put a state that dispersion binds, as it does a large adsorbed molecule, far too high. This sort missed our check against the temperatures at which chlorosilanes and TiCl₄ begin to etch fluoride powders, which tests only an order. Over 17 cases, the energy of an atom's whole removal from one flat face in r²SCAN+rVV10 put 28 of 38 like pairs (74%) in the measured order, where the mark was 75% and chance gives 50%. Those cases rest on seven slabs, and no other ligand or sort of surface was tested. With two or more ligands on the atom, one search alone can miss a far lower form. "], "members": [{"member": "Br", "note": "[surface] + HBr → [vacancy] + ZrF₃Br + HF. It starts from a rebuilt surface, 0.85 eV below the prepared one in r²SCAN+rVV10, in which the Zr atom has already come out onto the surface, 6.4 Å from its site, and has 6 F as neighbours. An O and an F have also traded sites 8 Å from that atom, which gives 0.2 eV of that gain. The whole face can rebuild to a lower form. Its own record lists a doubt.", "r²SCAN+rVV10": 2.84, "rev-vdW-DF2": 2.33, "RPBE": 1.12, "ωB97M-V": 2.92}, {"member": "CF₃COO", "note": "[surface] + CF₃COOH → [vacancy] + ZrF₃(CF₃COO) + HF. It starts from a rebuilt surface, 0.85 eV below the prepared one in r²SCAN+rVV10, in which the Zr atom has already come out onto the surface, 6.4 Å from its site, and has 6 F as neighbours. An O and an F have also traded sites 8 Å from that atom, which gives 0.2 eV of that gain. The whole face can rebuild to a lower form. Its own record lists a doubt.", "r²SCAN+rVV10": 2.92, "HSE06-D3(BJ)": 2.74, "rev-vdW-DF2": 2.42, "RPBE": 1.36, "ωB97M-V": 2.97}, {"member": "CH₃", "note": "[surface] + CH₄ → [vacancy] + ZrF₃(CH₃) + HF. It starts from a rebuilt surface, 0.85 eV below the prepared one in r²SCAN+rVV10, in which the Zr atom has already come out onto the surface, 6.4 Å from its site, and has 6 F as neighbours. An O and an F have also traded sites 8 Å from that atom, which gives 0.2 eV of that gain. The whole face can rebuild to a lower form. Its own record lists a doubt.", "r²SCAN+rVV10": 5.04, "HSE06-D3(BJ)": 4.72, "rev-vdW-DF2": 4.43, "RPBE": 3.21, "ωB97M-V": 5.04}, {"member": "CH₃COO", "note": "[surface] + CH₃COOH → [vacancy] + ZrF₃(CH₃COO) + HF. It starts from a rebuilt surface, 0.85 eV below the prepared one in r²SCAN+rVV10, in which the Zr atom has already come out onto the surface, 6.4 Å from its site, and has 6 F as neighbours. An O and an F have also traded sites 8 Å from that atom, which gives 0.2 eV of that gain. The whole face can rebuild to a lower form. Its own record lists a doubt.", "r²SCAN+rVV10": 2.75, "HSE06-D3(BJ)": 2.58, "rev-vdW-DF2": 2.26, "RPBE": 1.22, "ωB97M-V": 2.8}, {"member": "Cl", "note": "[surface] + HCl → [vacancy] + ZrF₃Cl + HF. It starts from a rebuilt surface, 0.85 eV below the prepared one in r²SCAN+rVV10, in which the Zr atom has already come out onto the surface, 6.4 Å from its site, and has 6 F as neighbours. An O and an F have also traded sites 8 Å from that atom, which gives 0.2 eV of that gain. The whole face can rebuild to a lower form. Its own record lists a doubt.", "r²SCAN+rVV10": 2.85, "HSE06-D3(BJ)": 2.61, "rev-vdW-DF2": 2.33, "RPBE": 1.12, "ωB97M-V": 2.92}, {"member": "C₂H₅", "note": "[surface] + C₂H₆ → [vacancy] + ZrF₃(C₂H₅) + HF. It starts from a rebuilt surface, 0.85 eV below the prepared one in r²SCAN+rVV10, in which the Zr atom has already come out onto the surface, 6.4 Å from its site, and has 6 F as neighbours. An O and an F have also traded sites 8 Å from that atom, which gives 0.2 eV of that gain. The whole face can rebuild to a lower form. Its own record lists a doubt.", "r²SCAN+rVV10": 5.09, "HSE06-D3(BJ)": 4.79, "rev-vdW-DF2": 4.48, "RPBE": 3.31, "ωB97M-V": 5.12}, {"member": "H", "note": "[surface] + H₂ → [vacancy] + ZrHF₃ + HF. It starts from a rebuilt surface, 0.85 eV below the prepared one in r²SCAN+rVV10, in which the Zr atom has already come out onto the surface, 6.4 Å from its site, and has 6 F as neighbours. An O and an F have also traded sites 8 Å from that atom, which gives 0.2 eV of that gain. The whole face can rebuild to a lower form. Its own record lists a doubt.", "r²SCAN+rVV10": 4.91, "HSE06-D3(BJ)": 4.53, "rev-vdW-DF2": 4.3, "RPBE": 3.0, "ωB97M-V": 4.82}, {"member": "HCOO", "note": "[surface] + HCOOH → [vacancy] + ZrF₃(HCOO) + HF. It starts from a rebuilt surface, 0.85 eV below the prepared one in r²SCAN+rVV10, in which the Zr atom has already come out onto the surface, 6.4 Å from its site, and has 6 F as neighbours. An O and an F have also traded sites 8 Å from that atom, which gives 0.2 eV of that gain. The whole face can rebuild to a lower form. Its own record lists a doubt.", "r²SCAN+rVV10": 2.87, "HSE06-D3(BJ)": 2.7, "rev-vdW-DF2": 2.38, "RPBE": 1.33, "ωB97M-V": 2.91}, {"member": "I", "note": "[surface] + HI → [vacancy] + ZrF₃I + HF. It starts from a rebuilt surface, 0.85 eV below the prepared one in r²SCAN+rVV10, in which the Zr atom has already come out onto the surface, 6.4 Å from its site, and has 6 F as neighbours. An O and an F have also traded sites 8 Å from that atom, which gives 0.2 eV of that gain. The whole face can rebuild to a lower form. Its own record lists a doubt.", "r²SCAN+rVV10": 2.96, "HSE06-D3(BJ)": 2.7, "rev-vdW-DF2": 2.46, "RPBE": 1.25, "ωB97M-V": 3.06}, {"member": "Me₂amd", "note": "[surface] + H(Me₂amd) → [vacancy] + ZrF₃(Me₂amd) + HF. It starts from a rebuilt surface, 0.85 eV below the prepared one in r²SCAN+rVV10, in which the Zr atom has already come out onto the surface, 6.4 Å from its site, and has 6 F as neighbours. An O and an F have also traded sites 8 Å from that atom, which gives 0.2 eV of that gain. The whole face can rebuild to a lower form. Its own record lists a doubt.", "r²SCAN+rVV10": 2.96, "HSE06-D3(BJ)": 2.7, "rev-vdW-DF2": 2.43, "RPBE": 1.45, "ωB97M-V": 2.97}, {"member": "NH₂", "note": "[surface] + NH₃ → [vacancy] + ZrF₃(NH₂) + HF. It starts from a rebuilt surface, 0.85 eV below the prepared one in r²SCAN+rVV10, in which the Zr atom has already come out onto the surface, 6.4 Å from its site, and has 6 F as neighbours. An O and an F have also traded sites 8 Å from that atom, which gives 0.2 eV of that gain. The whole face can rebuild to a lower form. Its own record lists a doubt.", "r²SCAN+rVV10": 3.92, "HSE06-D3(BJ)": 3.64, "rev-vdW-DF2": 3.32, "RPBE": 2.15, "ωB97M-V": 3.92}, {"member": "NMe₂", "note": "[surface] + HNMe₂ → [vacancy] + ZrF₃(NMe₂) + HF. It starts from a rebuilt surface, 0.85 eV below the prepared one in r²SCAN+rVV10, in which the Zr atom has already come out onto the surface, 6.4 Å from its site, and has 6 F as neighbours. An O and an F have also traded sites 8 Å from that atom, which gives 0.2 eV of that gain. The whole face can rebuild to a lower form. Its own record lists a doubt.", "r²SCAN+rVV10": 3.79, "HSE06-D3(BJ)": 3.53, "rev-vdW-DF2": 3.18, "RPBE": 2.09, "ωB97M-V": 3.85}, {"member": "OCH₃", "note": "[surface] + CH₃OH → [vacancy] + ZrF₃(OCH₃) + HF. It starts from a rebuilt surface, 0.85 eV below the prepared one in r²SCAN+rVV10, in which the Zr atom has already come out onto the surface, 6.4 Å from its site, and has 6 F as neighbours. An O and an F have also traded sites 8 Å from that atom, which gives 0.2 eV of that gain. The whole face can rebuild to a lower form. Its own record lists a doubt.", "r²SCAN+rVV10": 3.04, "HSE06-D3(BJ)": 2.79, "rev-vdW-DF2": 2.44, "RPBE": 1.31, "ωB97M-V": 3.06}, {"member": "OH", "note": "[surface] + H₂O → [vacancy] + ZrF₃(OH) + HF. It starts from a rebuilt surface, 0.85 eV below the prepared one in r²SCAN+rVV10, in which the Zr atom has already come out onto the surface, 6.4 Å from its site, and has 6 F as neighbours. An O and an F have also traded sites 8 Å from that atom, which gives 0.2 eV of that gain. The whole face can rebuild to a lower form. Its own record lists a doubt.", "r²SCAN+rVV10": 3.18, "HSE06-D3(BJ)": 2.94, "rev-vdW-DF2": 2.6, "RPBE": 1.45, "ωB97M-V": 3.18}, {"member": "OiPr", "note": "[surface] + iPrOH → [vacancy] + ZrF₃(OiPr) + HF. It starts from a rebuilt surface, 0.85 eV below the prepared one in r²SCAN+rVV10, in which the Zr atom has already come out onto the surface, 6.4 Å from its site, and has 6 F as neighbours. An O and an F have also traded sites 8 Å from that atom, which gives 0.2 eV of that gain. The whole face can rebuild to a lower form. Its own record lists a doubt.", "r²SCAN+rVV10": 3.01, "HSE06-D3(BJ)": 2.75, "rev-vdW-DF2": 2.42, "RPBE": 1.3, "ωB97M-V": 3.03}, {"member": "SCH₃", "note": "[surface] + CH₃SH → [vacancy] + ZrF₃(SCH₃) + HF. It starts from a rebuilt surface, 0.85 eV below the prepared one in r²SCAN+rVV10, in which the Zr atom has already come out onto the surface, 6.4 Å from its site, and has 6 F as neighbours. An O and an F have also traded sites 8 Å from that atom, which gives 0.2 eV of that gain. The whole face can rebuild to a lower form. Its own record lists a doubt.", "r²SCAN+rVV10": 3.58, "HSE06-D3(BJ)": 3.34, "rev-vdW-DF2": 3.04, "RPBE": 1.91, "ωB97M-V": 3.69}, {"member": "acac", "note": "[surface] + Hacac → [vacancy] + ZrF₃(acac) + HF. It starts from a rebuilt surface, 0.85 eV below the prepared one in r²SCAN+rVV10, in which the Zr atom has already come out onto the surface, 6.4 Å from its site, and has 6 F as neighbours. An O and an F have also traded sites 8 Å from that atom, which gives 0.2 eV of that gain. The whole face can rebuild to a lower form. Its own record lists a doubt.", "r²SCAN+rVV10": 2.43, "HSE06-D3(BJ)": 2.23, "rev-vdW-DF2": 1.98, "RPBE": 0.99, "ωB97M-V": 2.4}, {"member": "acnac", "note": "[surface] + Hacnac → [vacancy] + ZrF₃(acnac) + HF. It starts from a rebuilt surface, 0.85 eV below the prepared one in r²SCAN+rVV10, in which the Zr atom has already come out onto the surface, 6.4 Å from its site, and has 6 F as neighbours. An O and an F have also traded sites 8 Å from that atom, which gives 0.2 eV of that gain. The whole face can rebuild to a lower form. Its own record lists a doubt.", "r²SCAN+rVV10": 2.5, "HSE06-D3(BJ)": 2.29, "rev-vdW-DF2": 2.04, "RPBE": 1.08, "ωB97M-V": 2.51}, {"member": "dmae", "note": "[surface] + Hdmae → [vacancy] + ZrF₃(dmae) + HF. It starts from a rebuilt surface, 0.85 eV below the prepared one in r²SCAN+rVV10, in which the Zr atom has already come out onto the surface, 6.4 Å from its site, and has 6 F as neighbours. An O and an F have also traded sites 8 Å from that atom, which gives 0.2 eV of that gain. The whole face can rebuild to a lower form. Its own record lists a doubt.", "r²SCAN+rVV10": 2.37, "HSE06-D3(BJ)": 2.22, "rev-vdW-DF2": 1.9, "RPBE": 1.07, "ωB97M-V": 2.39}, {"member": "hfac", "note": "[surface] + Hhfac → [vacancy] + ZrF₃(hfac) + HF. It starts from a rebuilt surface, 0.85 eV below the prepared one in r²SCAN+rVV10, in which the Zr atom has already come out onto the surface, 6.4 Å from its site, and has 6 F as neighbours. An O and an F have also traded sites 8 Å from that atom, which gives 0.2 eV of that gain. The whole face can rebuild to a lower form. Its own record lists a doubt.", "r²SCAN+rVV10": 2.57, "HSE06-D3(BJ)": 2.39, "rev-vdW-DF2": 2.12, "RPBE": 1.13, "ωB97M-V": 2.58}, {"member": "tfac", "note": "[surface] + Htfac → [vacancy] + ZrF₃(tfac) + HF. It starts from a rebuilt surface, 0.85 eV below the prepared one in r²SCAN+rVV10, in which the Zr atom has already come out onto the surface, 6.4 Å from its site, and has 6 F as neighbours. An O and an F have also traded sites 8 Å from that atom, which gives 0.2 eV of that gain. The whole face can rebuild to a lower form. Its own record lists a doubt.", "r²SCAN+rVV10": 2.54, "HSE06-D3(BJ)": 2.34, "rev-vdW-DF2": 2.09, "RPBE": 1.1, "ωB97M-V": 2.51}]}]}